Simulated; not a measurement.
{"formula": "Li2ScInCl6", "space_group": "R-3", "property": "relaxed structure and formation energy", "method": {"name": "r²SCAN+rVV10", "program": "dft"}, "notes": ["A learned potential took the relaxation's first steps, and DFT finished it. No distortion of lower symmetry was looked for, except any that an order of spins or orbitals brings, so the crystal may be unstable against one.", "The hull is built from a list of measured and predicted phases of these elements, in the same method. Most of those were relaxed by a learned potential and then loosely by DFT, which in a few left the potential's cell as it was.", "In our tests the cohesive energies of 22 transition metals missed by 0.4 eV per atom on average, and a compound carries its elements' errors in proportion.", "Our list of phases has no other structure of this formula, so none was compared.", "The gap of a halide in r²SCAN+rVV10 is typically 25 to 35% too narrow, by our tests."], "values": {"formation_energy_eV_per_atom": -2.037, "energy_above_hull_meV_per_atom": 24, "cohesive_energy_eV_per_atom": 3.83, "band_gap_eV": 3.06, "gap_is_direct": false, "least_direct_gap_eV": 3.29, "density_g_per_cm3": 2.49, "volume_Å3_per_atom": 25.76, "magnetic_order": "none", "dimensions_of_bonding": 3, "is_polar": false, "nearest_neighbours_Å": {"Sc–Cl": 2.49, "Li–Cl": 2.5, "In–Cl": 3.15}, "neighbours": {"Li": "6 Cl (3 at 2.50 and 3 at 2.61 Å) [LiCl₆ octahedron, angles 86 to 95°]", "Sc": "6 Cl at 2.49 Å [ScCl₆ octahedron]", "In": "6 Cl at 3.15 Å", "Cl": "1 Sc at 2.49 Å, 2 Li at 2.50 and 2.61 Å and 1 In at 3.15 Å"}, "shortest_distances_of_other_pairs_Å": {"Li–Sc": 3.66, "Li–Li": 3.66, "Li–In": 3.8}, "lowest_mixture_of_other_formulas": [{"formula": "LiScIn2Cl6", "space_group": "P2_1/c", "share_of_atoms": 0.5, "formation_energy_eV_per_atom": -1.843, "structure_is_from": "Alexandria"}, {"formula": "LiCl", "space_group": "Fm-3m", "share_of_atoms": 0.3, "formation_energy_eV_per_atom": -2.126, "structure_is_from": "the Materials Project"}, {"formula": "ScCl3", "space_group": "R-3", "share_of_atoms": 0.2, "formation_energy_eV_per_atom": -2.51, "structure_is_from": "the Materials Project"}], "energy_above_that_mixture_meV_per_atom": 24}, "structure": {"cell": {"a": 6.329, "c": 22.279}, "sites": [["Li", "6c", 0, 0, 0.3295], ["Sc", "3a", 0, 0, 0], ["In", "3b", 0, 0, 0.5], ["Cl", "18f", -0.0017, 0.3243, 0.0628]], "relaxed_in": "r²SCAN+rVV10", "before_relaxation": {"source": "a calculated one from the Alexandria database", "space_group": "R-3", "cell": {"a": 6.446, "c": 22.689}, "sites": [["Li", "6c", 0, 0, 0.3282], ["Sc", "3a", 0, 0, 0], ["In", "3b", 0, 0, 0.5], ["Cl", "18f", 0.0018, 0.3234, 0.0618]]}}, "notes_on_the_results": {"notes": ["Through its 6 Cl, Li shares a face with 1 In, edges with 3 Li and 3 Sc, and corners with 3 In. Through its 6 Cl, Sc shares edges with 6 Li, and corners with 6 In. Through its 6 Cl, In shares faces with 2 Li, and corners with 6 Li and 6 Sc.", "The formation energy is relative to bcc Li, hcp Sc (ferromagnetic in r²SCAN+rVV10, unlike the real metal; the moments lower that metal by about 40 meV per Sc atom), fcc In and Cl₂ molecules.", "The relaxed crystal is itself among the listed phases, one from Alexandria.", "No moments survive from a start with parallel spins.", "The band gap is indirect, from the zone-boundary point k = (0, 0, 1.5) to the zone-boundary point k = (0.5, 0, 0.5). The least direct gap lies at the zone-boundary point k = (0, 0, 1.5). Here k is in the reciprocal axes of the conventional cell."], "on_the_method": {"known_error": "On compounds with a large volume per atom in our tests, it missed measured formation enthalpies by 0.06 eV per atom and volumes by 1.7% on average. Its competing phases and elements may have used any of our builds. Put on one zero, their energies agreed within 0.13 meV per atom in nine of ten, but about one magnetic run in fifty ended in another state."}}, "run_times": {"relaxation_and_ground_state": ["The learned potential PET-MAD, first guess at the structure, which DFT may not use (10 atoms): 12 s on 4 vCPUs (AMD EPYC).", "r²SCAN+rVV10 single point (10 atoms, 36 k-points, spin-polarised): 7 s on 4 vCPUs (Intel Xeon).", "r²SCAN+rVV10 relaxation (10 atoms, 36 k-points, 7 steps): 12 s on 4 vCPUs (AMD EPYC).", "r²SCAN+rVV10 relaxation (10 atoms, 196 k-points, 2 steps): 6 s on 16 vCPUs (Intel Xeon).", "r²SCAN+rVV10 single point with band energies (10 atoms, 49 k-points, bands at 64 k-points): 3 s on 16 vCPUs (AMD EPYC).", "r²SCAN+rVV10 single point with band energies (10 atoms, 49 k-points, bands at 33 k-points): 6 s on 4 vCPUs (AMD EPYC).", "Together these used 4.9 vCPU-minutes."]}}